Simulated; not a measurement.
{"formula": "CaRhSn", "space_group": "P4/nmm", "property": "optical response and colour of a metal", "method": {"name": "r²SCAN", "program": "dft", "known_error": "In our tests on 21 metals, its reflectance near 633 nm missed the measured one by 4 percentage points in the median, but by 19 to 28 in copper, TiN and AuAl₂, and in an earlier test by 38 in VN."}, "notes": ["The spectrum is that of independent particles, without local fields or spin–orbit coupling. The free electrons' damping isn't calculated, but taken as 0.1 eV. The transitions between bands are smeared by 0.1 eV, and their lifetimes, which would smooth peaks and dips, are left out.", "A reflectance is a flat surface's at normal incidence, and the colour is that of its mirror reflection in daylight. They and ε are means over polarisations. The film is free-standing and has that mean ε, and the sunlight is AM1.5G. The sphere is far smaller than the wavelength, and a value for a range is a mean over photon energy. The dip is the lowest clear local minimum from 390 to 750 nm, and its place is only rough.", "The lowest plasmon is taken as the first energy at which ε₁ rises through zero with an ε₂ under 2, or under 5 if that zero is sharp. The strongest peak of energy loss can lie far higher. Over 8 eV ε₁ often grazes zero, so the plasmon can be many eV wide, and another zero could have counted. Its energy hasn't been tested against measurement."], "caution": "The crystal's structure or ground state is in some doubt; see the notes after the results.", "values": {"unscreened_plasma_energy_of_free_electrons_eV": 3.58, "least_unscreened_plasma_energy_over_polarisations_eV": 3.29, "polarisation_of_plasmon_and_onset": "across c", "lowest_plasmon_eV": 12.23, "interband_onset_eV": null, "reflectance_percent": {"450 nm": 45, "550 nm": 47, "633 nm": 51, "650 nm": 52}, "permittivity_at_633_nm": {"ε1": -0.73, "ε2": 17}, "dip_in_reflectance": {"wavelength_nm": 490, "reflectance_percent": 43}, "interband_ε2": {"0.5 eV": 18, "0.75 eV": 20, "1 eV": 21, "1.25 eV": 20, "1.5 eV": 18, "2 eV": 15, "3 eV": 9.6, "5 eV": 4.3}, "plasmonic_quality_−ε1/ε2_at_633_nm": 0.04, "colour_CIELAB": {"L*": 74, "a*": 3, "b*": 2, "C*": 4}, "sunlight_absorbed_by_an_opaque_piece_percent": 49, "daylight_through_a_10_nm_film_percent": 32, "width_of_hyperbolic_range_eV": 0.0, "absorption_of_a_small_sphere_in_water_um2_per_um3": {"400 to 700 nm": 19, "700 to 1350 nm": 6.9}, "mean_interband_ε2_from_800_to_2500_nm": 19}, "structure": {"origin_choice": 2, "cell": {"a": 4.447, "c": 7.047}, "sites": [["Ca", "2c", 0.25, 0.25, 0.3089], ["Rh", "2a", 0.75, 0.25, 0], ["Sn", "2c", 0.25, 0.25, 0.7901]], "relaxed_in": "r²SCAN", "starting_structure": "a calculated one from the Alexandria database"}, "ground_state": {"method": "r²SCAN", "program": "dft", "energy_above_hull_meV_per_atom": 18, "magnetic_order": "none"}, "notes_on_the_results": {"notes": ["The free electrons' plasma energy is 3.58 eV (3.7 across c and 3.3 along c). The plasmon is given for light polarised across c, where the crystal conducts best. That polarisation's ε₁ first rises through zero at 0.76 eV, but with an ε₂ of 23 that is too damped to count as a plasmon. The lowest zero that is sharp, or has little loss, is the plasmon at 12.23 eV.", "Up to 8 eV, the mean ε₂ of the transitions between bands has local peaks of 22 at 0.9 eV and 6.7 at 4.4 eV. For light polarised across c, the ε₂ of the transitions between bands is already over 1 at 0.3 eV, the lowest energy that is looked at, so no onset is given. A clear window, in which it stays under 1 just above the plasmon, is looked for only where the plasmon lies under 5 eV.", "At 633 nm, depending on the polarisation, it reflects 54% across c and 46% along c, a contrast of 8 points.", "Between 0.5 and 5 eV, a small sphere of it in water absorbs with its most prominent peak at 3.76 eV, where its cross-section for each volume is 75 μm² per μm³ and ε is −2.5 + 3.7i for the polarisation that absorbs most. The sphere's plasmon needs ε₁ near −3.5 and a small ε₂.", "From 2.55 eV to 4.22 eV, ε₁ is negative for one polarisation and positive for another, and that is the widest of several such stretches. But to count as hyperbolic it has to be larger in size than ε₂ in both, and no such range is 0.05 eV wide. Within that stretch it comes nearest at 3.75 eV, where ε is −2.6 + 3.8i across c and 5.2 + 7.6i along c.", "The remaining notes are on the crystal's structure and ground state.", "The crystal lies 18 meV per atom above another structure of this formula, one from OQMD in space group Pnma."]}, "run_times": {"this_property": ["r²SCAN single point with independent-particle optics (6 atoms, 400 k-points, 100-point k-mesh for the optics, 104 bands, k·p interpolation between the k-points): 37 s on 4 vCPUs (AMD EPYC)."]}}